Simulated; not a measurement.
{"formula": "Ba2InSbS5", "space_group": "Cmc2_1", "property": "second-order optical susceptibility", "method": {"name": "r²SCAN perturbation theory to third order, for the electrons at low frequency with the ions held, on the structure from r²SCAN+rVV10", "program": "The DFT code, with our own scripts for the figures over directions", "known_error": "In our tests on CdTe, ZnGeP₂, GaAs and ZnO, whose gaps in r²SCAN are under 1.5 eV, the largest entries were 1.2, 1.2, 1.35 and 3.2 times those measured with infrared light (ZnO's by Zu et al., arXiv:2304.14532), and a smaller entry was far rougher."}, "notes": ["The response has local fields but no excitons, and keeps r²SCAN's own gap, which is about 1.6 eV on its k-mesh, though a mesh can miss the band edges.", "d is half of χ⁽²⁾, in Voigt's notation with x, y and z along a, b and c. Symmetry, and Kleinman's at low frequency, gives the entries that aren't listed, and all change sign in the inverted crystal.", "A powder's d is Kurtz and Perry's root mean square over orientations, which ignores phase matching. The largest d is a size, without its sign.", "The values leave out spin–orbit coupling.", "The remaining notes are on the crystal's structure and ground state.", "The gap in r²SCAN+rVV10 is typically 20 to 30% too narrow, by our tests."], "caution": "Some of these results are doubtful; see the notes after them.", "structure": {"cell": {"a": 4.148, "b": 18.252, "c": 12.728}, "sites": [["Ba", "4a", 0, 0.1127, 0], ["Ba", "4a", 0, 0.131, 0.3808], ["In", "4a", 0, 0.4413, 0.2404], ["Sb", "4a", 0, 0.2189, 0.6664], ["S", "4a", 0, 0.0419, 0.6339], ["S", "4a", 0, 0.2833, 0.0289], ["S", "4a", 0, 0.3131, 0.3197], ["S", "4a", 0, 0.3528, 0.6877], ["S", "4a", 0, 0.4959, 0.909]], "relaxed_in": "r²SCAN+rVV10", "starting_structure": "a calculated one from the Alexandria database"}, "values": {"powder_d_pm_per_V": 4.88, "largest_d_with_pump_and_harmonic_polarised_alike_pm_per_V": 7.13, "light_polarised_for_that_d": "at θ = 47° from z and φ = 90° from x", "d_pm_per_V": {"d32": 5.27, "d33": 4.29, "d31": 2.63}, "refractive_indices_for_light_polarised": {"along a": 2.734, "along b": 2.439, "along c": 2.438}, "miller_ratio_pm_per_V": 0.03}, "ground_state": {"method": "r²SCAN+rVV10", "program": "dft", "energy_above_hull_meV_per_atom": 10, "magnetic_order": "none"}, "notes_on_the_results": {"notes": ["Miller's ratio is the powder's d over the cube of the mean linear susceptibility. The run bounds its own numerical error at 0.01 pm/V in an entry of d.", "A vibration at Γ is imaginary, at 72i cm⁻¹, so in r²SCAN+rVV10 the crystal would distort, unless zero-point motion or heat holds it. The values are for the structure as it stands."]}, "run_times": {"this_property": ["r²SCAN DFPT Raman tensors and χ⁽²⁾ with their ground state (18 atoms, 20 k-points, 160-point k-mesh for the density and further k-points of its own for the field's response): 3.4 min on 16 vCPUs (AMD EPYC)."]}}